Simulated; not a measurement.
{"formula": "Ba2DyNbO6", "space_group": "Fm-3m", "property": "point defect", "of": {"defect": "O vacancy"}, "method": {"name": "HSE06 supercell at one k-point, with the atoms held where r²SCAN left them after a search in PBEsol, and corrected for its size", "program": "VASP 6.6.1, with our DFT code for the band gap and the permittivities, and pydefect 0.10.1 for the correction", "known_error": "Seven anion vacancies' levels were 0.5 eV from measured ones on average."}, "notes": ["Charges from +2 to 0 were calculated, in a supercell of 60 atoms whose images lie 10.4 Å apart. There, at one mean-value k-point, away from Γ, VASP relaxed seven defect structures with PBEsol, and then, with r²SCAN, the best at each charge that the defect held. A relaxation stops, often at its first step in the second functional, once it is predicted to gain under 4 meV more in the first or 8 meV in the second, and that gain is counted. One that runs out of steps may have up to 50 meV left. The size correction (after Kumagai and Oba) uses a static permittivity of 58.", "In such a compound of Nb, HSE06's gap may be too wide as well as too narrow, and the levels' depths err with it.", "The remaining notes are on the crystal's structure and ground state.", "Dy is calculated as trivalent, with its 4f electrons held in the core, so their moment and levels are left out. Its PAW file is pslibrary's, regenerated with an added f projector that was set by agreement with VASP.", "The gap in r²SCAN is usually too narrow, but the 4f levels that are left out, above all Pr's and Tb's, can really lie inside a wide gap, and make the real one narrower still."], "caution": "Some of these results are doubtful; see the notes after them.", "structure": {"cell": {"a": 8.461}, "sites": [["Ba", "8c", 0.25, 0.25, 0.25], ["Dy", "4a", 0, 0, 0], ["Nb", "4b", 0.5, 0.5, 0.5], ["O", "24e", 0.2642, 0, 0]], "relaxed_in": "r²SCAN", "starting_structure": "a calculated one from the Materials Project"}, "values": {"host_band_gap_eV": 4.49, "stable_charges": [2, 1, 0], "further_charges_may_be_stable": true, "transition_levels": [{"charges": "+2/+1", "above_valence_band_eV": 3.49, "below_conduction_band_eV": 1.0}, {"charges": "+1/0", "above_valence_band_eV": 4.15, "below_conduction_band_eV": 0.34}]}, "ground_state": {"method": "r²SCAN", "program": "our DFT code", "energy_above_hull_meV_per_atom": 0, "magnetic_order_without_4f_moments": "none"}, "notes_on_the_results": {"notes": ["The perfect crystal gains by a distortion that a defect or a carrier set off in another calculation, so it is probably unstable at 0 K, and these numbers are for the undistorted form.", "VASP then ran HSE06 on three of the defect's structures and on the perfect cell, with the atoms held. Those are the states that were stable in r²SCAN or might become so, and the hybrid hasn't tested any other charge. The valence-band top is the perfect cell's highest level, moved by r²SCAN's step from its k-point to the true top, and the gap of 4.5 eV is HSE06's by our DFT code. The 4f electrons of Dy are held in the core, so any band edge, level or trapping that they would bring is left out.", "As the Fermi level rises through the gap, the defect's charge goes from +2 to +1, then 0. (+2/+1) lies 3.49 eV above the valence-band top and 1.00 eV below the conduction-band bottom. (+1/0) lies 4.15 eV above the valence-band top and 0.34 eV below the conduction-band bottom. No negative state was found to be stable in the gap.", "Counting from the valence-band top, the study from r²SCAN's energies, in the same gap, has (+2/+1) at 3.47 eV; (+1/0) at 4.18 eV.", "At a charge of +2, its nearest Nb (at first 2.00 Å away) moves about 0.15 Å outwards, and its nearest Dy (at first 2.24 Å away) moves about 0.05 Å outwards. At a charge of +1, with one unpaired electron and 56% of the atoms' spin on one Nb and one Dy, its nearest Nb (at first 2.00 Å away) moves about 0.05 Å outwards, and its nearest Dy (at first 2.24 Å away) moves by under 0.05 Å on average. At a charge of 0, its nearest Nb (at first 2.00 Å away) moves by under 0.05 Å on average, and its nearest Dy (at first 2.24 Å away) moves by under 0.05 Å on average.", "No run was made at a negative charge, since the search stops where PBEsol shows no level of the defect's own for more electrons, so such a state isn't ruled out.", "Another form of this crystal is 2 meV per atom lower, so this one may be unstable to a distortion that this supercell can't hold."]}, "run_times": {"this_property": ["Our DFT code, r²SCAN single point (10 atoms, 4×4×4 k-mesh): 4 s on 4 vCPUs (AMD EPYC).", "Our DFT code, HSE06 single point (10 atoms, 4×4×4 k-mesh): 18 s on 16 vCPUs (Intel Xeon).", "Our DFT code, r²SCAN single point with band energies (10 atoms, 5×5×5 k-mesh, bands at 4 k-points): 4 s on 4 vCPUs (AMD EPYC).", "Our DFT code, r²SCAN DFPT Γ-point phonons, permittivity and Born charges with their ground state (10 atoms, 4×4×4 k-mesh, 4×4×4 k-mesh for the field's response in a reduced basis, 8×8×8 k-mesh for the sum of the electric susceptibility): 4.0 min on 4 vCPUs (Intel Xeon).", "pydefect, finite-size charge corrections, 8 runs: 1 to 3 s each on 4 vCPUs, summing to 18 s.", "Its runs, timed or not, include those on the perfect crystal, and the semilocal search for the defect's structures."]}}